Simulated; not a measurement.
{"formula": "Rb3Sr2NpSe6", "space_group": "C2/m", "property": "magnetic ordering temperature, exchange couplings and magnons", "method": {"name": "r²SCAN+rVV10 fit to collinear orders' energies, with a classical Monte Carlo", "program": "The DFT code and UppASD 6.0.2", "known_error": "Our tests had too few crystals with such spins to give its error."}, "notes": ["These values belong to the calculated collinear order, which may well not be the real one, and another order would have others.", "The couplings are from the energies of collinear orders, with the relaxed crystal held. 10 runs were made, in cells of up to 24 atoms. The k-meshes have 24 to 32 points.", "The Curie–Weiss temperature is much rougher than an ordering temperature, and can have the wrong sign where couplings compete.", "With the same couplings, quantum spins S would have mean-field and Curie–Weiss temperatures (S + 1)/S times as large as these classical ones.", "The remaining notes are on the crystal's structure and ground state.", "A partly filled 5f shell has several states in r²SCAN, and a calculation can end in one that is up to 0.1 eV per atom above the lowest, with another gap and another ranking of the magnetic orders.", "The ground state's moments on neptunium are the spins alone, without the orbital moments that spin–orbit coupling brings. The real moments on neptunium, and their order, may be quite different, or they may vanish.", "r²SCAN puts the filled 5f levels of neptunium too high and the empty ones too low, so the real gap may be much wider than r²SCAN's.", "With spin–orbit coupling a gap in r²SCAN+rVV10 is usually too narrow, so it needn't be nearer the real one than the gap without.", "r²SCAN+rVV10 can choose the wrong magnetic order, or give one to a crystal that really has none."], "caution": "Some of these results are doubtful; see the notes after them.", "structure": {"cell": {"a": 7.591, "b": 13.131, "c": 8.284, "beta": 107.79}, "sites": [["Rb", "2a", 0, 0, 0], ["Rb", "4g", 0, 0.3255, 0], ["Sr", "4h", 0, 0.1659, 0.5], ["Np", "2d", 0, 0.5, 0.5], ["Se", "4i", 0.269, 0, 0.7051], ["Se", "8j", 0.2185, 0.3488, 0.7027]], "relaxed_in": "r²SCAN+rVV10", "starting_structure": "a calculated one from the Alexandria database"}, "values": {"neel_temperature_K": null}, "ground_state": {"method": "r²SCAN+rVV10", "program": "dft", "energy_above_hull_meV_per_atom": 25, "magnetic_order": "antiferromagnetic"}, "notes_on_the_results": {"notes": ["The fit is too poor for any of the figures below to be given as a value. Such a misfit comes from couplings of more than two spins, from orbitals that are filled differently in different orders, or from longer couplings than could be fitted.", "They are fitted to E = −Σ J e·e over pairs of unit vectors, so a positive J favours parallel spins. There are 4 couplings, out to 9.4 Å, which take in those of longer bonds. Of the couplings, 2 are too small to tell from none, and taken as none. The fit misses the energies by 1.7 meV per spin, where those energies span 14 meV per spin. The spins are Np 2.0 μB, as their shares of the net moment when all are parallel. Spin–orbit coupling is left out, and the functional describes the f moments of Np badly, so what follows may be far from the truth.", "The chief couplings in meV, each with the first atom's number of such neighbours and how their spins lie: Np–Np −3.53 (2 at 7.59 Å, parallel), −2.50 (4 at 7.59 Å, opposed).", "All of one atom's couplings add up to: Np +2.94 meV. In such a sum each counts as positive where it favours this order. In the model, parallel spins lie 10.0 meV per spin above this order, with the structure held.", "Cooled in UppASD, the model ends in a spiral or canted state, 2.9 meV per spin below this order. That gain is 66.7% of the cooled state's energy. In that state the Np–Np pairs at 7.59 Å that are parallel in this order have a mean cosine of −0.77, and the Np–Np pairs at 7.59 Å that are opposed in this order have a mean cosine of −0.34. The gain is under twice what the fit misses its own energies by, so it doesn't show which state is really lower.", "In a classical Monte Carlo (UppASD) the cooled state orders at 9.8 K, against 34 K in mean field. That state isn't the collinear order that was calculated. In one direction its order has next to no stiffness, since its layers or chains are hardly coupled or since couplings cancel, and a lone layer or chain of such spins never quite orders. So the Monte Carlo's figure is only an estimate: the temperature at which the order spreads across the finite sample that was simulated, or across one of its layers. Whether and where the real crystal orders would depend on its anisotropy and on quantum fluctuations, which are left out. The Curie–Weiss temperature is −66 K for these classical spins.", "The remaining notes are on the crystal's structure and ground state.", "The ground state's band edges weren't searched for again with spin–orbit coupling, so its gap with that may be too wide."]}, "run_times": {"this_property": ["r²SCAN+rVV10 single point, 10 runs (24 atoms, spin-polarised): from 62 s (30 k-points) to 4.7 min (32 k-points) on 16 vCPUs, summing to 26 min.", "UppASD, classical Heisenberg Monte Carlo temperature scan with the model's ground state (2 spins and 6 couplings per cell, supercells of some thousands of spins): 85 s on 16 vCPUs (AMD EPYC).", "Together these used 7.3 vCPU-hours."]}}